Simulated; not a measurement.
{"material": "amorphous SiO₂/largely crystalline HfO₂ with an oxide layer of 75% Y and 25% Ti", "family": "dipole layers between amorphous silica and largely crystalline hafnia", "design": {"dopant": "Ti", "codopant": "Y", "share": 75}, "added_cations_1e14_per_cm2": {"Ti": 1.81, "Y": 5.44}, "method": "Learned potentials made this structure. NEP89 quenched the two films, and PET-MAD relaxed them, and then, with every mass set to 25 u, melted the middle of the stack at 5000 K, held it at 3200 K for 4.5 ps, cooled it to 1400 K in 9 ps and then to 100 K, and relaxed it. r²SCAN at 500 eV (PAW, Γ point, dipole correction) then relaxed it for up to 12 steps, towards 0.12 eV/Å. Atoms tagged 0 stayed where the potentials put them, and those tagged 2 moved as one body. The undoped stacks' and crystalline oxides' values were calculated beforehand in the DFT code, with the same PAW files. A threshold shift is the vacuum step of a blank, which is the same stack with a layer of HfO₂, less this stack's.", "check_against_measurements": "This method missed its check: for six elements, differences between mean shifts were 0.32 V off, where 0.25 was allowed and predicting no change gives 0.44. That supports a large change's direction, and not its size. The other quantities are unchecked. Measured with Ti alone, in other stacks: about +0.25 V for 1 nm of its oxide (Maeng et al., Applied Physics Letters 96, 082905, 2010). Measured with Y alone, in other stacks: −0.14 V for 0.1 nm of its oxide, and −0.22 V for 0.7 nm (Zheng et al., IEEE Transactions on Electron Devices, 2022).", "limits": "There is no silicon channel, gate metal or fixed charge, and the layer was put at the interface by hand. The potentials have no explicit long-range electrostatics. PET-MAD's energies favour large dipoles more than r²SCAN's do, so it probably exaggerates differences between layers. The slab's free faces can set its gap. The melt's height is fixed by an assumed volume for each oxide, which the added thickness mostly repeats.", "note": "This is one small glass. Its step scatters from glass to glass by 0.6 to 1.2 V, depending on the layer, so only the mean of many is a prediction. A state's shares are as the DFT code divides it among the atoms, and another division would give other shares.", "zero_of_the_shifts": "The blank only adds HfO₂ to HfO₂, which should shift nothing, yet its vacuum step lies 0.26 ± 0.05 V from that of the stack with no layer, for an unknown cause. So the zero of these shifts is unsure by about that much, and those from the blank were mostly more negative than the measured ones. This layer's mean shift is negative from the blank and positive from the stack with no layer, so the calculation doesn't show which way it moves a threshold.", "threshold_shift_of_all_cells_V": {"mean": -0.217, "standard_error": 0.07, "cells": 128, "mean_from_the_stack_with_no_layer": 0.047}, "r2SCAN": {"vacuum_step_hafnia_less_silica_eV": -2.109, "slab_gap_eV": 3.333, "highest_filled_state_shares": {"O": 0.92, "Si": 0.03, "Hf": 0.0, "Ti": 0.02, "Y": 0.03}, "lowest_empty_state_shares": {"O": 0.2, "Si": 0.0, "Hf": 0.02, "Ti": 0.76, "Y": 0.01}, "threshold_shift_V": 1.143, "largest_force_left_eV_per_angstrom": 0.098, "dopants": {"Ti": {"effective_coordination_number": 4.15, "oxygen_bond_angstrom": 1.864, "share_of_its_oxygens_on_Si": 0.29, "share_of_its_oxygens_on_Hf": 0.43}, "Y": {"effective_coordination_number": 5.4, "oxygen_bond_angstrom": 2.252, "share_of_its_oxygens_on_Si": 0.3, "share_of_its_oxygens_on_Hf": 0.67}}, "Si_O_Si_bridges": 43, "oxygens_on_one_Si": 10, "O_O_bonds": 0}, "HSE06_on_that_structure": {"vacuum_step_hafnia_less_silica_eV": -2.259, "slab_gap_eV": 4.637}, "structure_from_the_learned_potentials": {"cell_angstrom": [10.5, 10.5, 29.0], "elements": "O Si Si Si O O O Si O O O O O O O Si O O Si Si O O Si O O Si O O Si O Si O Si O Si O O O Si O O O O O Si Si O O O Si O O O O Si O O Si O O O O O Si O Si O Si Si Si O O O O Hf O O O Hf Hf O Hf O Hf Hf O O Hf O O O O Hf O O O O Hf Hf O O O Hf O O Hf O O O O Hf O Hf Hf O O Hf Hf Hf O O O O O O O O O Hf O O Hf Hf Hf Hf O O O O Hf O O O O Ti O O O O Y O O Y O O Ti Y Y Y O O O Y O O", "tags": "000101011001010100111011011100010111100000010000100101010111101011000101121212111112222212121112122222221121222112121211212212111121221211222111111111111111111111111", "positions_angstrom": [[7.743, 0.365, 5.585], [9.655, 6.299, 8.203], [7.18, 1.645, 6.46], [9.516, 7.085, 11.094], [1.966, 5.513, 5.787], [2.446, 3.359, 9.687], [10.245, 7.582, 7.418], [2.535, 9.563, 10.364], [2.795, 0.683, 10.48], [6.762, 8.245, 5.39], [7.498, 1.3, 8.038], [7.704, 1.636, 14.174], [8.402, 5.485, 7.553], [8.437, 6.292, 18.466], [0.429, 5.288, 8.125], [8.734, 2.037, 12.96], [3.124, 0.401, 6.811], [3.268, 7.054, 7.549], [1.219, 8.926, 13.114], [6.459, 1.021, 15.147], [8.79, 6.254, 12.311], [9.973, 4.476, 5.833], [8.499, 4.993, 13.312], [5.639, 7.12, 11.986], [5.882, 6.712, 7.378], [1.597, 6.106, 12.226], [9.224, 8.667, 11.267], [7.296, 10.077, 10.14], [1.796, 0.036, 7.681], [5.55, 1.588, 6.26], [4.544, 6.226, 8.136], [1.368, 9.244, 11.496], [3.195, 3.532, 8.228], [9.023, 6.671, 9.627], [1.128, 2.934, 12.79], [10.259, 2.317, 13.658], [1.19, 4.571, 12.662], [1.057, 1.199, 8.576], [6.973, 10.341, 8.587], [4.412, 6.795, 5.251], [4.245, 4.676, 7.753], [9.366, 8.758, 5.399], [4.045, 2.17, 8.336], [5.472, 2.343, 15.368], [7.913, 9.271, 5.979], [8.308, 4.665, 6.156], [7.144, 5.593, 5.352], [2.264, 9.379, 8.726], [4.269, 7.796, 14.206], [2.872, 6.86, 5.971], [5.365, 10.351, 8.229], [4.693, 6.385, 9.698], [7.734, 9.245, 7.628], [3.77, 8.609, 10.769], [6.051, 6.814, 5.766], [0.908, 2.24, 11.329], [7.751, 3.126, 6.13], [8.133, 9.87, 11.543], [10.446, 9.424, 13.962], [2.524, 9.729, 13.732], [1.396, 7.275, 13.376], [1.903, 3.441, 7.216], [0.561, 6.592, 11.076], [0.908, 4.65, 6.692], [3.119, 6.176, 11.725], [4.334, 7.103, 11.104], [0.64, 10.018, 6.71], [0.274, 8.526, 6.219], [4.538, 0.976, 7.378], [1.784, 1.873, 9.979], [1.712, 7.989, 5.581], [8.777, 0.883, 11.845], [8.358, 9.127, 18.374], [2.18, 5.842, 21.928], [9.983, 2.282, 19.631], [10.153, 2.347, 21.721], [0.754, 2.392, 18.052], [2.181, 9.343, 21.931], [4.683, 2.435, 19.607], [4.641, 5.854, 19.572], [3.99, 4.75, 15.24], [9.965, 5.725, 19.65], [0.331, 10.166, 17.753], [3.646, 9.342, 23.328], [6.311, 0.599, 22.226], [7.426, 2.35, 21.929], [4.898, 5.848, 21.744], [6.311, 7.596, 22.227], [0.858, 4.11, 20.039], [4.941, 0.596, 23.701], [5.782, 9.388, 18.032], [7.757, 4.099, 23.745], [10.004, 9.569, 19.538], [6.052, 4.1, 20.158], [1.561, 3.646, 16.096], [7.423, 9.348, 21.931], [2.896, 0.654, 16.075], [3.646, 2.341, 23.328], [8.903, 2.347, 23.309], [10.195, 7.597, 23.676], [7.755, 0.6, 23.744], [10.152, 5.846, 21.721], [3.645, 5.842, 23.326], [4.898, 9.347, 21.745], [0.372, 7.638, 19.845], [2.17, 0.75, 18.1], [2.498, 7.591, 23.745], [8.744, 0.62, 19.923], [2.498, 4.092, 23.744], [4.942, 7.593, 23.702], [1.066, 0.592, 22.209], [7.445, 0.467, 16.342], [3.232, 2.737, 15.456], [1.066, 4.092, 22.206], [2.397, 2.474, 13.679], [2.498, 0.591, 23.749], [7.4, 3.989, 18.553], [8.903, 5.846, 23.309], [2.063, 4.126, 18.218], [3.508, 4.133, 19.744], [10.197, 4.093, 23.677], [8.009, 7.807, 16.015], [10.194, 0.596, 23.677], [4.942, 4.095, 23.702], [6.015, 0.56, 20.079], [4.899, 2.349, 21.745], [3.511, 7.489, 19.799], [3.195, 5.803, 17.722], [4.494, 9.328, 19.623], [6.079, 7.52, 19.875], [2.181, 2.34, 21.93], [6.887, 7.618, 17.838], [1.066, 7.593, 22.206], [8.902, 9.346, 23.309], [7.272, 0.526, 18.444], [7.425, 5.847, 21.93], [6.008, 5.464, 18.018], [8.827, 4.029, 19.932], [7.756, 7.596, 23.743], [6.311, 4.098, 22.227], [10.151, 9.346, 21.721], [0.435, 5.432, 17.893], [0.839, 0.631, 20.061], [3.527, 0.815, 19.685], [3.93, 6.687, 15.586], [8.338, 3.563, 12.505], [0.283, 7.77, 16.48], [5.63, 6.883, 16.125], [7.114, 5.463, 14.045], [9.578, 9.407, 15.96], [7.312, 9.455, 12.836], [8.136, 4.27, 16.627], [9.933, 2.995, 16.074], [5.42, 10.299, 14.779], [3.05, 8.212, 16.222], [3.64, 9.591, 15.073], [1.872, 7.577, 18.002], [9.461, 6.181, 16.268], [6.12, 4.529, 15.701], [9.588, 4.811, 14.52], [3.388, 2.58, 17.722], [2.863, 9.43, 18.414], [6.454, 7.769, 13.793], [6.153, 2.375, 18.206], [8.679, 2.232, 18.025]]}, "structure_after_r2SCAN": {"cell_angstrom": [10.5, 10.5, 29.0], "elements": "O Si Si Si O O O Si O O O O O O O Si O O Si Si O O Si O O Si O O Si O Si O Si O Si O O O Si O O O O O Si Si O O O Si O O O O Si O O Si O O O O O Si O Si O Si Si Si O O O O Hf O O O Hf Hf O Hf O Hf Hf O O Hf O O O O Hf O O O O Hf Hf O O O Hf O O Hf O O O O Hf O Hf Hf O O Hf Hf Hf O O O O O O O O O Hf O O Hf Hf Hf Hf O O O O Hf O O O O Ti O O O O Y O O Y O O Ti Y Y Y O O O Y O O", "tags": "000101011001010100111011011100010111100000010000100101010111101011000101121212111112222212121112122222221121222112121211212212111121221211222111111111111111111111111", "positions_angstrom": [[7.743, 0.365, 5.585], [9.655, 6.299, 8.203], [7.18, 1.645, 6.46], [9.595, 7.273, 10.978], [1.966, 5.513, 5.787], [2.463, 3.383, 9.683], [10.245, 7.582, 7.418], [2.592, 9.622, 10.319], [2.82, 0.742, 10.454], [6.762, 8.245, 5.39], [7.498, 1.3, 8.038], [7.654, 1.945, 13.859], [8.402, 5.485, 7.553], [8.463, 6.584, 18.147], [0.429, 5.288, 8.125], [8.768, 2.257, 12.704], [3.124, 0.401, 6.811], [3.268, 7.054, 7.549], [1.222, 9.054, 12.981], [6.46, 1.277, 14.827], [8.881, 6.528, 12.242], [9.973, 4.476, 5.833], [8.566, 5.178, 13.089], [5.76, 7.218, 11.846], [5.882, 6.712, 7.378], [1.626, 6.247, 12.126], [9.313, 8.855, 11.093], [7.258, 10.124, 10.143], [1.796, 0.036, 7.681], [5.55, 1.588, 6.26], [4.544, 6.226, 8.136], [1.39, 9.29, 11.374], [3.195, 3.532, 8.228], [9.016, 6.722, 9.601], [1.128, 3.073, 12.615], [10.257, 2.484, 13.504], [1.193, 4.702, 12.484], [1.057, 1.199, 8.576], [6.973, 10.341, 8.587], [4.412, 6.795, 5.251], [4.245, 4.676, 7.753], [9.366, 8.758, 5.399], [4.045, 2.17, 8.336], [5.457, 2.577, 15.074], [7.913, 9.271, 5.979], [8.308, 4.665, 6.156], [7.144, 5.593, 5.352], [2.264, 9.379, 8.726], [4.299, 8.071, 13.902], [2.872, 6.86, 5.971], [5.365, 10.351, 8.229], [4.666, 6.388, 9.692], [7.734, 9.245, 7.628], [3.845, 8.701, 10.732], [6.051, 6.814, 5.766], [0.844, 2.308, 11.215], [7.751, 3.126, 6.13], [8.218, 10.02, 11.458], [10.424, 9.601, 13.727], [2.49, 9.932, 13.551], [1.391, 7.404, 13.298], [1.903, 3.441, 7.216], [0.636, 6.758, 10.948], [0.908, 4.65, 6.692], [3.181, 6.31, 11.752], [4.394, 7.194, 11.062], [0.64, 10.018, 6.71], [0.274, 8.526, 6.219], [4.538, 0.976, 7.378], [1.785, 1.9, 9.934], [1.712, 7.989, 5.581], [8.826, 1.059, 11.644], [8.355, 9.391, 18.028], [2.183, 6.119, 21.57], [9.995, 2.542, 19.295], [10.156, 2.624, 21.363], [0.778, 2.676, 17.737], [2.184, 9.62, 21.573], [4.69, 2.702, 19.245], [4.65, 6.108, 19.226], [4.004, 4.983, 14.936], [9.99, 6.005, 19.3], [0.264, 10.552, 17.389], [3.649, 9.618, 22.97], [6.314, 0.875, 21.868], [7.429, 2.626, 21.571], [4.901, 6.124, 21.386], [6.314, 7.873, 21.868], [0.881, 4.392, 19.696], [4.944, 0.872, 23.343], [5.76, 9.638, 17.686], [7.76, 4.375, 23.387], [10.024, 9.84, 19.161], [6.06, 4.365, 19.811], [1.598, 3.885, 15.777], [7.426, 9.625, 21.573], [2.961, 0.893, 15.81], [3.649, 2.618, 22.97], [8.906, 2.624, 22.951], [10.198, 7.874, 23.318], [7.758, 0.876, 23.386], [10.154, 6.123, 21.363], [3.648, 6.118, 22.968], [4.901, 9.624, 21.387], [0.398, 7.91, 19.515], [2.167, 1.017, 17.766], [2.501, 7.868, 23.386], [8.756, 0.875, 19.58], [2.501, 4.369, 23.386], [4.944, 7.87, 23.343], [1.069, 0.869, 21.851], [7.461, 0.745, 16.018], [3.27, 2.968, 15.164], [1.069, 4.368, 21.848], [2.433, 2.596, 13.422], [2.501, 0.868, 23.391], [7.428, 4.255, 18.245], [8.906, 6.122, 22.95], [2.086, 4.39, 17.89], [3.518, 4.396, 19.428], [10.2, 4.37, 23.319], [7.996, 8.035, 15.696], [10.197, 0.873, 23.319], [4.944, 4.372, 23.344], [6.018, 0.839, 19.724], [4.902, 2.625, 21.387], [3.534, 7.746, 19.45], [3.237, 6.039, 17.399], [4.471, 9.598, 19.274], [6.094, 7.791, 19.549], [2.184, 2.617, 21.572], [6.894, 7.869, 17.52], [1.068, 7.87, 21.848], [8.905, 9.623, 22.951], [7.281, 0.79, 18.116], [7.428, 6.124, 21.571], [6.04, 5.743, 17.703], [8.86, 4.306, 19.602], [7.759, 7.873, 23.385], [6.314, 4.374, 21.869], [10.154, 9.623, 21.363], [0.46, 5.697, 17.549], [0.849, 0.898, 19.717], [3.541, 1.08, 19.337], [3.945, 6.923, 15.241], [8.477, 3.79, 12.205], [0.251, 8.095, 16.259], [5.651, 7.088, 15.774], [7.165, 5.59, 13.804], [9.503, 9.696, 15.663], [7.5, 9.643, 12.82], [8.163, 4.549, 16.338], [9.957, 3.236, 15.794], [5.44, 10.55, 14.468], [3.137, 8.446, 15.972], [3.692, 9.824, 14.811], [1.894, 7.798, 17.673], [9.496, 6.455, 15.951], [6.126, 4.737, 15.442], [9.656, 4.987, 14.287], [3.415, 2.846, 17.414], [2.767, 9.687, 18.15], [6.54, 7.939, 13.63], [6.169, 2.657, 17.849], [8.683, 2.502, 17.717]]}, "run_times": ["melt and quench of 2 cells with the learned potential PET-MAD, 64 runs (165 atoms): 2,120 to 9,281 s each on 4 vCPUs (AMD EPYC, Intel Xeon).", "r²SCAN relaxation, 128 runs (165 atoms): 113 to 1,138 s each on 16 vCPUs (AMD EPYC, Intel Xeon).", "HSE06 single point, 4 runs (165 atoms): 720 to 931 s each on 16 vCPUs (Intel Xeon)."]}